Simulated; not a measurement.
{"formula": "CdZnTe2", "space_group": "P-4m2", "property": "point defect", "of": {"defect": "Te on Cd's site"}, "method": {"name": "HSE06 supercell at one k-point, with the atoms held where r²SCAN+rVV10 left them after a search in PBEsol, and corrected for its size", "program": "VASP 6.6.1, with our DFT code for the band gap and the permittivities, and pydefect 0.10.1 for the correction", "known_error": "This sort of defect wasn't checked systematically, but donors' levels deeper than 0.1 eV were 0.3 eV from measured ones on average, and anion vacancies' 0.5 eV."}, "notes": ["Charges from +4 to −2 were calculated, in a supercell of 48 atoms whose images lie 11.8 Å apart. There, at one mean-value k-point, away from Γ, VASP relaxed 24 defect structures with PBEsol, and then, with r²SCAN+rVV10, the best at each charge that the defect held. A relaxation stops, often at its first step in the second functional, once it is predicted to gain under 4 meV more in the first or 8 meV in the second, and that gain is counted. One that runs out of steps may have up to 50 meV left. The size correction (after Kumagai and Oba) uses a static permittivity of 10.4 to 10.6 by axis.", "The remaining notes are on the crystal's structure and ground state.", "The gap in r²SCAN+rVV10 is typically 20 to 30% too narrow, by our tests.", "With spin–orbit coupling a gap in r²SCAN+rVV10 is usually too narrow, so it needn't be nearer the real one than the gap without."], "caution": "Some of these results are doubtful; see the notes after them.", "values": {"host_band_gap_eV": 1.82, "stable_charges": [2, 1, 0, -2], "further_charges_may_be_stable": true, "transition_levels": [{"charges": "+2/+1", "above_valence_band_eV": 0.16, "below_conduction_band_eV": 1.66}, {"charges": "+1/0", "above_valence_band_eV": 0.41, "below_conduction_band_eV": 1.41}, {"charges": "0/-2", "above_valence_band_eV": 1.47, "below_conduction_band_eV": 0.35}]}, "structure": {"cell": {"a": 4.436, "c": 6.346}, "sites": [["Cd", "1a", 0, 0, 0], ["Zn", "1c", 0.5, 0.5, 0.5], ["Te", "2g", 0, 0.5, 0.2705]], "relaxed_in": "r²SCAN+rVV10", "starting_structure": "an ordered model of a disordered alloy, made by putting other elements into a structure from the Materials Project or the Crystallography Open Database and relaxing it with the learned potential PET-OMat"}, "ground_state": {"method": "r²SCAN+rVV10", "program": "our DFT code", "energy_above_hull_meV_per_atom": 12, "magnetic_order": "none"}, "notes_on_the_results": {"notes": ["VASP then ran HSE06 on five of the defect's structures and on the perfect cell, with the atoms held. Those are the states that were stable in r²SCAN or might become so, and the hybrid hasn't tested any other charge. The valence-band top is the perfect cell's highest level, moved by r²SCAN's step from its k-point to the true top, and the gap of 1.8 eV is HSE06's by our DFT code. These values leave out spin–orbit coupling, which narrows the ground state's gap by 0.27 eV.", "As the Fermi level rises through the gap, the defect's charge goes from +2 to +1, then 0, then −2. (+2/+1) lies 0.16 eV above the valence-band top and 1.66 eV below the conduction-band bottom. (+1/0) lies 0.41 eV above the valence-band top and 1.41 eV below the conduction-band bottom. (0/−2) lies 1.47 eV above the valence-band top and 0.35 eV below the conduction-band bottom. It takes more than one electron at once, but there the charge −1 lies 0.03 eV higher, so near that a negative U isn't shown.", "Counting from the valence-band top, the study from r²SCAN+rVV10's energies, in the same gap, has (+2/+1) at 0.13 eV; (+1/0) at 0.46 eV; (0/−1) at 1.36 eV; (−1/−2) at 1.41 eV.", "At a charge of +2, it has 4 Te at 2.94 to 2.99 Å, where Cd had 4 Te at 2.80 Å. At a charge of +1, with one unpaired electron and 84% of the atoms' spin on two Te, it has 4 Te at 2.90 to 3.35 Å, where Cd had 4 Te at 2.80 Å, and lies 0.6 Å off the site. At a charge of 0, it has 3 Te at 2.87 to 3.01 Å, where Cd had 4 Te at 2.80 Å, and lies 1.0 Å off the site. At a charge of −2, it has 2 Te at 2.79 to 3.12 Å and 1 Cd at 2.82 Å, where Cd had 4 Te at 2.80 Å, and lies 1.7 Å off the site, and one Te atom has moved 1.2 Å away from the defect's site.", "That near the valence-band top, and at so high a charge, (+2/+1) may not lie in the gap at all, given the error of the correction for the cell's size.", "Places off the site weren't searched at a charge of +4, and so small an ion may lie lower at one. Only the nearest neighbours are listed, so longer bonds may be left out.", "The remaining notes are on the crystal's structure and ground state.", "Another structure of this formula, one from the Materials Project in space group I-42d, lies 8 meV per atom below the crystal."]}, "run_times": {"this_property": ["Our DFT code, r²SCAN single point, 2 runs (4 atoms): 5 s (72 k-points) and 7 s (294 k-points) on 4 vCPUs (AMD EPYC).", "Our DFT code, r²SCAN single point with band energies, 3 runs (4 atoms): from 4 s (72 k-points, bands at 13 k-points) to 10 s (72 k-points, bands at 66 k-points) on 4 vCPUs (AMD EPYC), summing to 18 s.", "Our DFT code, HSE06 single point with band energies (4 atoms, 108 k-points, bands at 2 k-points): 22 s on 16 vCPUs (Intel Xeon).", "Our DFT code, r²SCAN DFPT Γ-point phonons, permittivity and Born charges with their ground state (4 atoms, 245 k-points, 700-point k-mesh for the density and further k-points of its own for the field's response): 1.8 min on 4 vCPUs (Intel Xeon Platinum 8375C).", "pydefect, finite-size charge corrections, 27 runs: 1 to 3 s each on 4 vCPUs, summing to 52 s.", "Its runs, timed or not, include those on the perfect crystal, and the semilocal search for the defect's structures."]}}